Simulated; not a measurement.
{"material": "amorphous SiO₂/largely crystalline HfO₂ with an oxide layer of 75% Zr and 25% Pm", "family": "dipole layers between amorphous silica and largely crystalline hafnia", "design": {"dopant": "Zr", "codopant": "Pm", "share": 25}, "added_cations_1e14_per_cm2": {"Pm": 1.81, "Zr": 5.44}, "method": "Learned potentials made this structure. NEP89 quenched the two films, and PET-MAD relaxed them, and then, with every mass set to 25 u, melted the middle of the stack at 5000 K, held it at 3200 K for 4.5 ps, cooled it to 1400 K in 9 ps and then to 100 K, and relaxed it. r²SCAN in our DFT code at 500 eV (PAW, Γ point, dipole correction) then relaxed it for up to 12 steps, towards 0.12 eV/Å. Atoms tagged 0 stayed where the potentials put them, and those tagged 2 moved as one body. The undoped stacks' and crystalline oxides' values were calculated beforehand in our DFT code, with the same PAW files. A threshold shift is the vacuum step of a blank, which is the same stack with a layer of HfO₂, less this stack's. The learned potential is poor for open 4f shells, so it melted La in place of Pm, and only the DFT relaxation tells the two apart. There Pm is trivalent, with its 4f electrons held in the core, so their levels are left out of the gap.", "check_against_measurements": "This method missed its check: for six elements, differences between mean shifts were 0.32 V off, where 0.25 was allowed and predicting no change gives 0.44. That supports a large change's direction, and not its size. The other quantities are unchecked. No measured shift was compared for Pm. No measured shift was compared for Zr.", "limits": "There is no silicon channel, gate metal or fixed charge, and the layer was put at the interface by hand. The potentials have no explicit long-range electrostatics. PET-MAD's energies favour large dipoles more than r²SCAN's do, so it probably exaggerates differences between layers. The slab's free faces can set its gap. The melt's height is fixed by an assumed volume for each oxide, which the added thickness mostly repeats.", "note": "This is one small glass. Its step scatters from glass to glass by 0.6 to 1.2 V, depending on the layer, so only the mean of many is a prediction. A state's shares are as our DFT code divides it among the atoms, and another division would give other shares.", "caution": "Some of these results are doubtful; see the notes after them.", "zero_of_the_shifts": "The blank only adds HfO₂ to HfO₂, which should shift nothing, yet its vacuum step lies 0.26 ± 0.05 V from that of the stack with no layer, for an unknown cause. So the zero of these shifts is unsure by about that much, and those from the blank were mostly more negative than the measured ones. This layer's mean shift is negative from the blank and positive from the stack with no layer, so the calculation doesn't show which way it moves a threshold.", "threshold_shift_of_all_cells_V": {"mean": -0.224, "standard_error": 0.069, "cells": 126, "mean_from_the_stack_with_no_layer": 0.037}, "r2SCAN": {"vacuum_step_hafnia_less_silica_eV": -0.963, "slab_gap_eV": 4.323, "highest_filled_state_shares": {"O": 0.95, "Si": 0.0, "Hf": 0.03, "Zr": 0.01, "Pm": 0.0}, "lowest_empty_state_shares": {"O": 0.37, "Si": 0.01, "Hf": 0.04, "Zr": 0.58, "Pm": 0.0}, "threshold_shift_V": -0.933, "largest_force_left_eV_per_angstrom": 0.067, "dopants": {"Pm": {"effective_coordination_number": 6.49, "oxygen_bond_angstrom": 2.426, "share_of_its_oxygens_on_Si": 0.31, "share_of_its_oxygens_on_Hf": 0.62}, "Zr": {"effective_coordination_number": 5.42, "oxygen_bond_angstrom": 2.082, "share_of_its_oxygens_on_Si": 0.38, "share_of_its_oxygens_on_Hf": 0.5}}, "Si_O_Si_bridges": 43, "oxygens_on_one_Si": 10, "O_O_bonds": 0}, "structure_from_the_learned_potentials": {"cell_angstrom": [10.5, 10.5, 29.0], "elements": "O O O O Si Si O Si Si Si Si O O Si O O O O Si O O O Si O O O Si Si O Si Si Si Si O O O O Si O O O Si O Si O O O O Si O O O O O O Si Si O Si O O O O O Si O O O O Si O O Hf O O O O O O O O O O O O O O Hf O Hf O Hf O O Hf O O O O O Hf Hf O Hf O O O O O Hf O Hf Hf Hf O Hf O Hf O Hf O O O O O O Hf Hf Hf O Hf O O O Hf Hf Hf O O O O Hf Hf O Zr O O O O O Pm O O O Zr Zr O O O Zr O O O O Pm Zr Zr", "tags": "11100110101111110100100100100100010101110111101110000011010011101010010111211112112221122211221212112121222222211222121212121112221211212112111211111111111111111111111", "positions_angstrom": [[1.204, 3.98, 10.925], [2.311, 5.926, 12.827], [6.025, 4.229, 17.974], [1.158, 9.436, 7.161], [10.282, 9.322, 7.967], [7.689, 6.715, 11.958], [6.391, 0.507, 17.727], [3.871, 9.848, 6.475], [0.409, 2.842, 11.764], [7.702, 5.45, 6.427], [3.586, 0.284, 9.368], [4.106, 6.666, 10.814], [1.474, 6.54, 10.47], [1.879, 5.704, 14.409], [9.102, 1.339, 15.025], [9.452, 3.156, 12.428], [6.388, 6.367, 6.227], [2.82, 8.388, 12.16], [8.786, 3.986, 8.82], [4.925, 8.612, 6.305], [10.184, 4.791, 9.095], [4.45, 1.598, 8.797], [5.206, 7.167, 6.988], [0.041, 1.662, 10.692], [5.641, 7.363, 8.553], [8.546, 9.056, 5.387], [6.652, 8.818, 13.618], [4.771, 2.083, 7.283], [7.656, 3.997, 5.692], [1.135, 5.09, 9.756], [1.164, 9.407, 5.549], [3.706, 4.853, 7.883], [9.131, 0.048, 5.79], [4.882, 4.958, 9.055], [3.899, 6.18, 6.948], [8.08, 3.558, 10.19], [9.299, 10.493, 7.42], [8.077, 3.726, 11.8], [6.187, 1.177, 14.178], [4.225, 2.53, 13.128], [9.624, 7.906, 7.507], [0.564, 0.142, 10.558], [5.38, 9.194, 12.716], [9.517, 8.969, 12.739], [4.351, 10.15, 10.652], [0.422, 7.996, 5.141], [2.092, 0.402, 10.034], [6.698, 6.489, 10.687], [5.345, 6.355, 9.8], [3.931, 3.467, 7.052], [6.352, 2.299, 7.151], [4.395, 0.877, 6.24], [0.125, 0.099, 5.084], [2.744, 9.601, 5.29], [10.414, 8.558, 14.022], [3.949, 9.654, 12.152], [9.46, 7.758, 5.871], [0.078, 9.946, 11.956], [7.792, 2.586, 6.498], [8.871, 6.288, 5.651], [8.216, 5.249, 12.314], [6.773, 3.023, 12.383], [2.803, 4.448, 14.921], [8.246, 1.367, 5.508], [5.756, 2.619, 13.592], [8.867, 2.793, 7.709], [3.154, 0.056, 13.227], [2.251, 5.004, 8.582], [7.91, 5.144, 8.032], [2.671, 6.843, 11.561], [3.472, 9.816, 8.063], [10.416, 9.583, 9.527], [2.003, 2.561, 18.042], [3.54, 7.744, 18.182], [1.604, 9.478, 23.914], [3.442, 4.409, 18.152], [8.659, 4.117, 18.322], [1.408, 0.618, 14.917], [4.739, 6.176, 15.958], [6.847, 5.98, 23.916], [3.34, 9.399, 20.232], [3.367, 2.478, 16.344], [1.919, 7.728, 22.097], [9.662, 9.483, 23.864], [9.658, 5.987, 23.871], [5.856, 2.386, 19.787], [5.877, 6.004, 19.796], [5.699, 0.73, 23.485], [4.449, 4.237, 21.904], [8.291, 5.983, 22.394], [6.224, 7.866, 17.996], [4.844, 7.786, 19.803], [4.449, 0.73, 21.899], [7.175, 4.232, 22.101], [7.407, 2.439, 18.476], [7.174, 0.731, 22.1], [3.39, 5.99, 20.274], [4.405, 5.99, 23.862], [8.726, 7.676, 18.336], [0.952, 0.697, 18.197], [5.703, 4.232, 23.488], [4.626, 0.703, 19.756], [7.173, 7.732, 22.103], [4.75, 4.197, 19.736], [1.922, 0.73, 22.096], [9.701, 0.732, 21.91], [9.661, 2.481, 23.865], [6.848, 9.482, 23.916], [1.92, 4.234, 22.091], [3.037, 9.479, 22.38], [4.406, 9.483, 23.854], [10.118, 0.794, 19.871], [2.076, 9.44, 18.395], [0.456, 0.73, 23.491], [9.7, 4.234, 21.911], [5.699, 7.731, 23.489], [8.619, 2.484, 20.294], [0.457, 4.231, 23.492], [8.214, 5.857, 16.438], [0.454, 7.729, 23.495], [0.904, 7.499, 18.238], [1.603, 5.976, 23.915], [0.657, 9.435, 19.898], [1.604, 2.484, 23.908], [0.527, 2.543, 16.58], [3.377, 0.562, 18.262], [7.584, 9.489, 18.479], [3.04, 5.982, 22.383], [8.289, 9.482, 22.393], [4.406, 2.482, 23.853], [10.026, 4.201, 19.831], [6.848, 2.481, 23.912], [8.843, 0.871, 18.339], [0.308, 5.399, 14.753], [8.291, 2.481, 22.391], [10.038, 7.673, 19.865], [3.038, 2.483, 22.378], [3.364, 2.537, 20.128], [0.68, 2.514, 19.857], [9.702, 7.728, 21.91], [8.599, 5.941, 20.182], [2.088, 5.97, 18.752], [7.481, 5.889, 18.334], [4.448, 7.73, 21.901], [4.577, 4.221, 16.221], [0.669, 5.956, 20.229], [0.935, 4.425, 18.235], [8.638, 9.649, 16.542], [8.964, 7.736, 11.778], [5.911, 9.548, 19.872], [9.91, 7.437, 16.11], [8.072, 9.604, 13.288], [8.63, 9.487, 20.238], [6.336, 8.999, 15.196], [4.886, 8.016, 16.412], [2.051, 9.204, 14.578], [1.02, 9.272, 16.504], [6.908, 7.251, 13.272], [1.302, 2.565, 13.041], [7.324, 0.647, 15.706], [7.453, 2.511, 16.487], [3.601, 9.348, 15.784], [2.115, 7.151, 15.127], [5.833, 3.748, 14.763], [9.249, 3.777, 15.53], [2.694, 2.145, 14.338], [10.428, 0.561, 16.323]]}, "structure_after_r2SCAN": {"cell_angstrom": [10.5, 10.5, 29.0], "elements": "O O O O Si Si O Si Si Si Si O O Si O O O O Si O O O Si O O O Si Si O Si Si Si Si O O O O Si O O O Si O Si O O O O Si O O O O O O Si Si O Si O O O O O Si O O O O Si O O Hf O O O O O O O O O O O O O O Hf O Hf O Hf O O Hf O O O O O Hf Hf O Hf O O O O O Hf O Hf Hf Hf O Hf O Hf O Hf O O O O O O Hf Hf Hf O Hf O O O Hf Hf Hf O O O O Hf Hf O Zr O O O O O Pm O O O Zr Zr O O O Zr O O O O Pm Zr Zr", "tags": "11100110101111110100100100100100010101110111101110000011010011101010010111211112112221122211221212112121222222211222121212121112221211212112111211111111111111111111111", "positions_angstrom": [[1.227, 3.833, 10.858], [2.689, 5.606, 12.736], [6.581, 3.893, 17.738], [1.158, 9.436, 7.161], [10.282, 9.322, 7.967], [7.826, 6.506, 11.872], [6.961, 0.187, 17.695], [3.871, 9.848, 6.475], [0.54, 2.694, 11.782], [7.702, 5.45, 6.427], [3.625, 0.266, 9.364], [4.25, 6.587, 10.754], [1.561, 6.426, 10.562], [2.259, 5.349, 14.305], [9.502, 0.996, 14.827], [9.617, 3.066, 12.513], [6.388, 6.367, 6.227], [3.04, 8.192, 12.206], [8.786, 3.986, 8.82], [4.925, 8.612, 6.305], [10.184, 4.815, 9.106], [4.45, 1.598, 8.797], [5.206, 7.167, 6.988], [0.043, 1.499, 10.786], [5.641, 7.363, 8.553], [8.546, 9.056, 5.387], [6.89, 8.653, 13.453], [4.771, 2.083, 7.283], [7.656, 3.997, 5.692], [1.149, 5.027, 9.774], [1.164, 9.407, 5.549], [3.706, 4.853, 7.883], [9.131, 0.048, 5.79], [4.947, 4.906, 8.986], [3.899, 6.18, 6.948], [8.219, 3.43, 10.184], [9.299, 10.493, 7.42], [8.223, 3.509, 11.79], [6.496, 0.82, 14.03], [4.492, 2.235, 13.033], [9.624, 7.906, 7.507], [0.649, 0.026, 10.579], [5.702, 9.007, 12.433], [9.778, 8.656, 12.664], [4.408, 10.047, 10.588], [0.422, 7.996, 5.141], [2.147, 0.388, 10.047], [6.851, 6.334, 10.58], [5.466, 6.272, 9.74], [3.931, 3.467, 7.052], [6.352, 2.299, 7.151], [4.395, 0.877, 6.24], [0.125, 0.099, 5.084], [2.744, 9.601, 5.29], [10.709, 8.156, 13.887], [4.204, 9.456, 12.078], [9.46, 7.758, 5.871], [0.318, 9.688, 11.933], [7.792, 2.586, 6.498], [8.871, 6.288, 5.651], [8.219, 5.025, 12.299], [6.983, 2.613, 12.185], [3.196, 4.133, 14.851], [8.246, 1.367, 5.508], [6.037, 2.248, 13.447], [8.867, 2.793, 7.709], [3.562, -0.213, 13.288], [2.251, 5.004, 8.582], [7.91, 5.144, 8.032], [2.854, 6.662, 11.549], [3.472, 9.816, 8.063], [10.446, 9.542, 9.522], [2.504, 2.269, 17.729], [4.143, 7.293, 18.009], [2.382, 9.075, 23.669], [4.002, 3.98, 17.953], [9.268, 3.727, 18.083], [1.72, 0.263, 14.735], [5.206, 5.837, 15.709], [7.624, 5.577, 23.672], [4.064, 9.012, 19.975], [3.882, 2.101, 16.103], [2.696, 7.325, 21.853], [10.44, 9.08, 23.62], [10.436, 5.584, 23.627], [6.561, 2.053, 19.623], [6.578, 5.625, 19.586], [6.477, 0.327, 23.241], [5.227, 3.834, 21.659], [9.069, 5.581, 22.15], [6.796, 7.49, 17.719], [5.508, 7.385, 19.591], [5.226, 0.328, 21.654], [7.952, 3.829, 21.856], [8.048, 2.051, 18.302], [7.951, 0.329, 21.856], [4.093, 5.579, 20.037], [5.182, 5.587, 23.618], [9.333, 7.289, 18.086], [1.626, 0.369, 17.873], [6.48, 3.829, 23.244], [5.346, 0.306, 19.486], [7.95, 7.329, 21.859], [5.383, 3.797, 19.516], [2.7, 0.327, 21.852], [10.479, 0.329, 21.666], [10.438, 2.079, 23.621], [7.625, 9.079, 23.672], [2.697, 3.831, 21.847], [3.814, 9.077, 22.136], [5.183, 9.08, 23.609], [10.845, 0.389, 19.61], [2.779, 9.101, 17.977], [1.234, 0.327, 23.247], [10.478, 3.831, 21.667], [6.476, 7.328, 23.245], [9.348, 2.078, 20.045], [1.235, 3.828, 23.248], [8.752, 5.441, 16.198], [1.232, 7.326, 23.251], [1.498, 7.046, 17.919], [2.381, 5.574, 23.67], [1.365, 9.051, 19.544], [2.381, 2.081, 23.664], [1.013, 2.234, 16.287], [4.084, 0.145, 18.016], [8.189, 9.083, 18.275], [3.817, 5.579, 22.139], [9.067, 9.079, 22.148], [5.184, 2.08, 23.608], [10.679, 3.837, 19.58], [7.625, 2.078, 23.668], [9.515, 0.48, 18.08], [0.689, 5.029, 14.606], [9.069, 2.078, 22.147], [10.726, 7.31, 19.581], [3.816, 2.08, 22.134], [4.098, 2.118, 19.935], [1.369, 2.149, 19.575], [10.479, 7.326, 21.666], [9.313, 5.544, 19.924], [2.724, 5.599, 18.538], [8.101, 5.49, 18.114], [5.226, 7.327, 21.656], [5.09, 3.885, 16.049], [1.369, 5.59, 20.016], [1.501, 4.1, 17.964], [8.982, 9.291, 16.291], [9.157, 7.459, 11.688], [6.63, 9.099, 19.696], [10.457, 6.987, 15.923], [8.359, 9.358, 13.196], [9.361, 9.101, 19.974], [6.534, 8.838, 15.017], [5.349, 7.638, 16.258], [2.373, 8.87, 14.481], [1.278, 8.914, 16.318], [7.071, 7.067, 13.182], [1.527, 2.379, 12.974], [7.727, 0.328, 15.519], [7.92, 2.16, 16.317], [3.801, 8.902, 15.926], [2.426, 6.807, 15.011], [6.28, 3.4, 14.563], [9.699, 3.406, 15.342], [2.964, 1.852, 14.242], [10.779, 0.207, 16.182]]}, "notes_on_the_results": {"known_limit": "Where our DFT code holds a lanthanide's 4f shell in the core, it uses pslibrary's PAW files with an added f projector. That projector was set by agreement with VASP, so a repeat in VASP isn't wholly independent. "}, "run_times": ["melt and quench of 2 cells with the learned potential PET-MAD, 64 runs (167 atoms): 2,367 to 5,759 s each on 4 vCPUs (AMD EPYC, Intel Xeon).", "r²SCAN relaxation in our DFT code, 127 runs (167 atoms): 127 to 958 s each on 16 vCPUs (AMD EPYC, Intel Xeon).", "HSE06 single point in our DFT code, 4 runs (167 atoms): 510 to 1,216 s each on 16 vCPUs (AMD EPYC, Intel Xeon)."]}